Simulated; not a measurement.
{"series": "H that takes the H off one passivated site (at H121, a dangling bond on Ga, backed by two As and one O) in a stack of Al₂O₃ on Ga-terminated GaAs(001), by that H", "what_changes": "that H", "about": "These values are gathered from the members' own records, and the series may have further members that aren't given here. A pair of members is compared in the methods that have both. The methods disagree on it if two put it in opposite orders, each by more than any stated margin, and it's otherwise too close to tell if one is within that margin. Signs are counted likewise. A percentage is null where the mean size is within the margin. Agreement between methods doesn't show that they're right.", "quantities": [{"quantity": "the barrier from the start, in eV", "methods_and_checks": ["Plane-wave PAW DFT, with waves that fade out about a cutoff of 510 eV and end at 561, the one k-point (¼, ¼, ¼) and 0.01 eV of Gaussian smearing. A learned potential proposed each route, and r²SCAN and HSE06 each relaxed its ends and its elastic band, unless a member's note says otherwise. The other hybrids are single points on HSE06's path, and the other functionals on r²SCAN's. Each member has its own lowest route, so the partner atoms can differ, as well as what the series changes. A route has a start and an end. Each is this route's own local minimum, with the reactants or the products side by side, and their lowest form can lie well under it. A site alone was relaxed once from the clean stack's structure, with no search for lower forms. Against 10 measured activation energies of H₂'s reaction with dangling bonds and of the H's loss, with zero-point terms, HSE06 was 0.35 eV off on average (16% of their size). That missed our marks, but beat predicting no change between like cases. The others' mean misses were: HISS 0.36 eV (17%), r²SCAN 0.39 eV (18%). At the Si and Ge of a channel, its barriers counted from H₂ in the gas were on average 0.33 eV too low (21%), and its energies to free an H atom 0.48 eV too high (18%). Some of the measured barriers count from H₂ dissolved in the oxide, which could move that first error by 0.1 eV (6%) either way. Those are all in Si, SiGe, SiC or SiO₂, and no other material's, passivant's or step's energy was checked. For Al₂O₃ on Ga-terminated GaAs(001), the HSE06 barrier for holes from GaAs into amorphous Al₂O₃, as a mean over its interfaces, is 0.04 eV (1%) under the median of 3 laboratories' measurements, which span 0.7 eV. For Al₂O₃ on Ga-terminated GaAs(001), the HSE06 barrier for electrons from the valence edge of GaAs into amorphous Al₂O₃, as a mean over its interfaces, is 0.83 eV (24%) under the median of 2 laboratories' measurements. "], "members": [{"member": "H in a bond of the channel, with the charge +1", "note": "The step is Ga–H + H in a bond of the channel → bare Ga + H₂, in a cell of charge +1. In HSE06 and r²SCAN H259 starts on As9 alone, and not midway in a bond. In r²SCAN another route's start, with the reactants placed otherwise, lies 0.13 eV under this one's, so the barrier from there is that much higher.", "HSE06": 0.73, "HISS": 0.88, "r²SCAN": 0.7}, {"member": "a proton on an anion", "note": "The step is Ga–H + H on an anion → bare Ga + H₂, in a cell of charge +1.", "HSE06": 0.89, "HISS": 1.03, "r²SCAN": 0.77}], "agreement": {"margin": 0.05, "all methods": {"on_each_member's_sign": {"agree": 2, "disagree": 0}, "on_each_pair's_order": {"agree": 1, "disagree": 0}}, "HISS against HSE06": {"on_each_member's_sign": {"agree": 2, "disagree": 0}, "on_each_pair's_order": {"agree": 1, "disagree": 0}, "mean_difference": 0.145, "mean_absolute_difference_as_percent_of_the_mean_size": 17.9, "mean_absolute_difference_in_changes_between_members_as_percent_of_their_mean_size": 6.3}, "r²SCAN against HSE06": {"on_each_member's_sign": {"agree": 2, "disagree": 0}, "on_each_pair's_order": {"agree": 1, "disagree": 0}, "mean_difference": -0.075, "mean_absolute_difference_as_percent_of_the_mean_size": 9.3, "mean_absolute_difference_in_changes_between_members_as_percent_of_their_mean_size": 56.2}}}, {"quantity": "the reverse barrier, in eV", "methods_and_checks": ["Plane-wave PAW DFT, with waves that fade out about a cutoff of 510 eV and end at 561, the one k-point (¼, ¼, ¼) and 0.01 eV of Gaussian smearing. A learned potential proposed each route, and r²SCAN and HSE06 each relaxed its ends and its elastic band, unless a member's note says otherwise. The other hybrids are single points on HSE06's path, and the other functionals on r²SCAN's. Each member has its own lowest route, so the partner atoms can differ, as well as what the series changes. A route has a start and an end. Each is this route's own local minimum, with the reactants or the products side by side, and their lowest form can lie well under it. A site alone was relaxed once from the clean stack's structure, with no search for lower forms. Against 10 measured activation energies of H₂'s reaction with dangling bonds and of the H's loss, with zero-point terms, HSE06 was 0.35 eV off on average (16% of their size). That missed our marks, but beat predicting no change between like cases. The others' mean misses were: HISS 0.36 eV (17%), r²SCAN 0.39 eV (18%). At the Si and Ge of a channel, its barriers counted from H₂ in the gas were on average 0.33 eV too low (21%), and its energies to free an H atom 0.48 eV too high (18%). Some of the measured barriers count from H₂ dissolved in the oxide, which could move that first error by 0.1 eV (6%) either way. Those are all in Si, SiGe, SiC or SiO₂, and no other material's, passivant's or step's energy was checked. For Al₂O₃ on Ga-terminated GaAs(001), the HSE06 barrier for holes from GaAs into amorphous Al₂O₃, as a mean over its interfaces, is 0.04 eV (1%) under the median of 3 laboratories' measurements, which span 0.7 eV. For Al₂O₃ on Ga-terminated GaAs(001), the HSE06 barrier for electrons from the valence edge of GaAs into amorphous Al₂O₃, as a mean over its interfaces, is 0.83 eV (24%) under the median of 2 laboratories' measurements. "], "members": [{"member": "H in a bond of the channel, with the charge +1", "note": "The step is Ga–H + H in a bond of the channel → bare Ga + H₂, in a cell of charge +1. In HSE06 and r²SCAN H259 starts on As9 alone, and not midway in a bond. In r²SCAN another route's start, with the reactants placed otherwise, lies 0.13 eV under this one's, so the barrier from there is that much higher.", "HSE06": 1.15, "HISS": 1.26, "r²SCAN": 1.1}, {"member": "a proton on an anion", "note": "The step is Ga–H + H on an anion → bare Ga + H₂, in a cell of charge +1.", "HSE06": 0.29, "HISS": 0.26, "r²SCAN": 0.28}], "agreement": {"margin": 0.05, "all methods": {"on_each_member's_sign": {"agree": 2, "disagree": 0}, "on_each_pair's_order": {"agree": 1, "disagree": 0}}, "HISS against HSE06": {"on_each_member's_sign": {"agree": 2, "disagree": 0}, "on_each_pair's_order": {"agree": 1, "disagree": 0}, "mean_difference": 0.04, "mean_absolute_difference_as_percent_of_the_mean_size": 9.7, "mean_absolute_difference_in_changes_between_members_as_percent_of_their_mean_size": 16.3}, "r²SCAN against HSE06": {"on_each_member's_sign": {"agree": 2, "disagree": 0}, "on_each_pair's_order": {"agree": 1, "disagree": 0}, "mean_difference": -0.03, "mean_absolute_difference_as_percent_of_the_mean_size": 4.2, "mean_absolute_difference_in_changes_between_members_as_percent_of_their_mean_size": 4.7}}}, {"quantity": "the reaction energy, in eV", "methods_and_checks": ["Plane-wave PAW DFT, with waves that fade out about a cutoff of 510 eV and end at 561, the one k-point (¼, ¼, ¼) and 0.01 eV of Gaussian smearing. A learned potential proposed each route, and r²SCAN and HSE06 each relaxed its ends and its elastic band, unless a member's note says otherwise. The other hybrids are single points on HSE06's path, and the other functionals on r²SCAN's. Each member has its own lowest route, so the partner atoms can differ, as well as what the series changes. A route has a start and an end. Each is this route's own local minimum, with the reactants or the products side by side, and their lowest form can lie well under it. A site alone was relaxed once from the clean stack's structure, with no search for lower forms. Against 10 measured activation energies of H₂'s reaction with dangling bonds and of the H's loss, with zero-point terms, HSE06 was 0.35 eV off on average (16% of their size). That missed our marks, but beat predicting no change between like cases. The others' mean misses were: HISS 0.36 eV (17%), r²SCAN 0.39 eV (18%). At the Si and Ge of a channel, its barriers counted from H₂ in the gas were on average 0.33 eV too low (21%), and its energies to free an H atom 0.48 eV too high (18%). Some of the measured barriers count from H₂ dissolved in the oxide, which could move that first error by 0.1 eV (6%) either way. Those are all in Si, SiGe, SiC or SiO₂, and no other material's, passivant's or step's energy was checked. For Al₂O₃ on Ga-terminated GaAs(001), the HSE06 barrier for holes from GaAs into amorphous Al₂O₃, as a mean over its interfaces, is 0.04 eV (1%) under the median of 3 laboratories' measurements, which span 0.7 eV. For Al₂O₃ on Ga-terminated GaAs(001), the HSE06 barrier for electrons from the valence edge of GaAs into amorphous Al₂O₃, as a mean over its interfaces, is 0.83 eV (24%) under the median of 2 laboratories' measurements. "], "members": [{"member": "H in a bond of the channel, with the charge +1", "note": "The step is Ga–H + H in a bond of the channel → bare Ga + H₂, in a cell of charge +1. In HSE06 and r²SCAN H259 starts on As9 alone, and not midway in a bond. In r²SCAN another route's start, with the reactants placed otherwise, lies 0.13 eV under this one's, so the barrier from there is that much higher.", "HSE06": -0.42, "HISS": -0.37, "r²SCAN": -0.4}, {"member": "a proton on an anion", "note": "The step is Ga–H + H on an anion → bare Ga + H₂, in a cell of charge +1.", "HSE06": 0.6, "HISS": 0.77, "r²SCAN": 0.5}], "agreement": {"margin": 0.05, "all methods": {"on_each_member's_sign": {"agree": 2, "disagree": 0}, "on_each_pair's_order": {"agree": 1, "disagree": 0}}, "HISS against HSE06": {"on_each_member's_sign": {"agree": 2, "disagree": 0}, "on_each_pair's_order": {"agree": 1, "disagree": 0}, "mean_difference": 0.11, "mean_absolute_difference_as_percent_of_the_mean_size": 21.6, "mean_absolute_difference_in_changes_between_members_as_percent_of_their_mean_size": 11.8}, "r²SCAN against HSE06": {"on_each_member's_sign": {"agree": 2, "disagree": 0}, "on_each_pair's_order": {"agree": 1, "disagree": 0}, "mean_difference": -0.04, "mean_absolute_difference_as_percent_of_the_mean_size": 11.8, "mean_absolute_difference_in_changes_between_members_as_percent_of_their_mean_size": 11.8}}}]}